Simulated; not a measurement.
{"formula": "PdPt2Au8", "space_group": "C2/m", "property": "plasma frequency and Fermi velocity", "method": {"name": "r²SCAN", "program": "The DFT code and BoltzTraP2 26.3.1", "known_error": "In our tests on 28 metals, its plasma frequencies missed the measured ones by 13% in the median and were mostly too high, most of all in the magnets Fe and FeSn, at 1.7 and 2.6 times the measured."}, "notes": ["BoltzTraP2 interpolated the bands from 2570 irreducible k-points. The sums over the Fermi surface are at 300 K, without spin–orbit coupling. The plasma frequency is Drude's, unscreened. All electrons are taken to have one mean free path λ, which isn't calculated. Correlations that make electrons heavier are left out."], "values": {"plasma_frequency_eV": 5.37, "rms_fermi_velocity_1e5_m_per_s": 8.17, "resistivity_times_mean_free_path_1e-16_ohm_m2": 15.0, "lowest_plasma_frequency_eV": 4.85, "highest_plasma_frequency_eV": 6.15, "resistivity_times_mean_free_path_along_best_axis_1e-16_ohm_m2": 12.1, "resistivity_times_mean_free_path_along_worst_axis_1e-16_ohm_m2": 17.1}, "structure": {"cell": {"a": 14.678, "b": 4.084, "c": 6.377, "beta": 104.66}, "sites": [["Pd", "2a", 0, 0, 0], ["Pt", "4i", 0.2722, 0, 0.3675], ["Au", "4i", 0.0919, 0, 0.4556], ["Au", "4i", 0.1823, 0, 0.9106], ["Au", "4i", 0.3635, 0, 0.815], ["Au", "4i", 0.4536, 0, 0.2688]], "relaxed_in": "r²SCAN", "starting_structure": "a calculated one from the Alexandria database"}, "ground_state": {"method": "r²SCAN", "program": "dft", "energy_above_hull_meV_per_atom": 18, "magnetic_order": "none"}, "notes_on_the_results": {"notes": ["The plasma frequency is 6.15 eV at 11° from a, 5.02 at 11° from the normal to the ab plane and 4.85 along b, with a root mean square of 5.37. On their own k-mesh, these sums have 0.28 states per eV and atom at the Fermi level.", "The resistivity times λ is 12.1 × 10⁻¹⁶ Ω m² at 16° from a, 16.9 along b and 17.1 at 16° from the normal to the ab plane, with a harmonic mean of 15.0."]}, "run_times": {"this_property": ["r²SCAN single point with band energies, 9 runs (11 atoms, 240 k-points): from 19 s (bands at 121 k-points) to 38 s (bands at 914 k-points) on 16 vCPUs (AMD EPYC), summing to 4.5 min.", "BoltzTraP2, band interpolation and Boltzmann transport, 4 runs (11 atoms, 7 bands): from 8 s (121 irreducible k-points) to 50 s (2,570 irreducible k-points) on 4 vCPUs (AMD EPYC), summing to 86 s.", "Together these used 77 vCPU-minutes."]}}